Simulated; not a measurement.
{"formula": "SrWF5", "space_group": "C2/c", "property": "lattice thermal conductivity", "of": {"temperature_K": 600}, "method": {"name": "the phonons' Boltzmann equation with three-phonon, four-phonon and isotope scattering but none by spins, and wave-like tunnelling between branches, on forces from r²SCAN+U", "program": "The DFT code, phono3py 4.13 and FourPhonon 1.3, with our own scripts for the force constants", "known_error": "In our tests near 300 K, some in PBEsol, crystals that were too anharmonic for this method or had imaginary modes came out at 0.3 to 4 times the measured value."}, "notes": ["The crystal is taken as perfectly ordered, and any mixing of its elements on one kind of site, as in a solid solution, would usually lower the conductivity, and greatly if their masses differ widely.", "The forces are those of the antiferromagnetic state that was calculated, at 0 K. Heat that the spins carry is left out, and so is their scattering of phonons. That scattering would lower the lattice's part, above all where the spins are disordered. In our test at 300 K, MnF₂, MnO and MnTe, and NiO and Fe₂O₃ with a U, came out at 0.7 to 1.4 times their measured conductivities, but Cr₂O₃ at 3.4 times.", "An element's sites are numbered in the order in which the structure lists them.", "Wavevectors q are in the reciprocal axes of the conventional cell.", "The values leave out spin–orbit coupling.", "The remaining notes are on the crystal's structure and ground state.", "The gap in r²SCAN+U may be too narrow, but a U on Mo or W can also open a gap in a crystal that is really a metal.", "The magnetic orders were compared without spin–orbit coupling, which is strong on W, and can change which is lowest.", "r²SCAN+U can choose the wrong magnetic order, or give one to a crystal that really has none."], "caution": "Some of these results are doubtful; see the notes after them.", "structure": {"cell": {"a": 9.651, "b": 7.013, "c": 8.029, "beta": 114.4}, "sites": [["Sr", "4e", 0, 0.4621, 0.25], ["W", "4a", 0, 0, 0], ["F", "4e", 0, 0.0935, 0.25], ["F", "8f", 0.0074, 0.295, 0.9741], ["F", "8f", 0.2318, 0.0222, 0.6186]], "relaxed_in": "r²SCAN+U (U = 3 eV on W)", "starting_structure": "a calculated one from the Alexandria database"}, "values": {"conductivity_W_per_m_K": null}, "ground_state": {"method": "r²SCAN+U", "program": "dft", "energy_above_hull_meV_per_atom": 48, "magnetic_order": "antiferromagnetic"}, "notes_on_the_results": {"notes": ["The conductivity isn't settled, since in displacements as large as thermal motion's at 600 K the cubic forces are 30.7% of the harmonic ones, and we trust force constants of the lattice at rest only up to 30%. The fitted force constants give no imaginary phonon.", "Its phonons' widths are on average 38.4% of their frequencies, counting none as over 100%, where we trust this perturbation theory only up to 8%. Without four-phonon scattering, whose calculated rates are unsure once they are so high, the mean width would be 11.7%. The solution itself came to 0.70 W/(m K), as a mean over directions. That and the figures below may be far off, and count as no values. In our tests, crystals that were too anharmonic mostly came out at 0.4 to 0.9 times their measured conductivities, but CuI at 4 times. The force constants were fitted to the forces in 100 randomly displaced supercells, with Born charges found by perturbation theory with PBEsol+U, on the crystal as relaxed in that, with a U of 6.2 eV on W.", "By direction, the solution came to 0.82 W/(m K) along a, 0.58 along b and 0.68 along c, and its principal values are 0.58, 0.68 and 0.85. The lowest lies along b.", "The heat capacity is 2.26 MJ/(m³ K). In displacements as large as classical thermal motion's, the cubic forces are 31% of the harmonic ones. The strongest bonds set that figure, which says little of a loosely held atom. Over all the modes, most of which carry little heat, the phonons' widths are on average 38.4% of their frequencies, and would be 11.7% without four-phonon scattering. Four-phonon collisions make 48% of the scattering of those that carry the heat.", "Half of the heat is carried by phonons below 36 cm⁻¹, and nine tenths below 306, in a spectrum that reaches 589 and whose widest gap runs from 343 to 410. Half is carried by free paths of over 1.1 nm, in modes that hold 0.88% of the heat capacity. Half is carried by phonons that are faster than 2.4 km/s, and half by those that live longer than 0.42 ps. These medians follow whichever modes still carry the heat, so more scattering can raise them.", "By frequency, in steps of 50 cm⁻¹ from zero, the shares of the heat are 56, 13, 9, 5, 3, 3, 4, 0 and 4%, with 4% above 450. By branch, counted from the lowest at each wavevector, the first 6 carry 33, 18, 5, 1, 1 and 1%, and the other 36 together 41%.", "These are the 8 modes with the largest shares of the heat on this mesh of 630 wavevectors, each with its number of equivalent wavevectors, its frequency, speed and lifetime, and their joint share: branch 1 at q = (0, 1/9, 1/7), ×4, 19 cm⁻¹, 5.3 km/s, 2.5 ps, 4.5%; branch 1 at q = (0, 0, 1/7), ×2, 15 cm⁻¹, 2.4 km/s, 18 ps, 4.0%; branch 2 at q = (0, 1/9, 0), ×2, 13 cm⁻¹, 2.4 km/s, 20 ps, 3.5%; branch 2 at q = (1/5, 0, −1/7), ×2, 29 cm⁻¹, 4.7 km/s, 2.9 ps, 2.8%; branch 1 at q = (1/5, 1/9, −2/7), ×4, 18 cm⁻¹, 5.0 km/s, 1.9 ps, 2.6%; branch 1 at q = (0, 2/9, 1/7), ×4, 21 cm⁻¹, 5.4 km/s, 1.6 ps, 2.4%; branch 1 at q = (1/5, 2/9, −2/7), ×4, 20 cm⁻¹, 4.6 km/s, 1.6 ps, 1.7%; branch 2 at q = (1/5, 1/9, −1/7), ×4, 32 cm⁻¹, 5.9 km/s, 0.66 ps, 1.6%. The modes nearest Γ also stand for the longer waves that the mesh misses, so their shares, and those of the lowest frequencies, depend on the mesh. The four-phonon rates are sampled at random, so the lifetime and share of a mode that is scattered mostly that way can be far off.", "It would be 104% higher without four-phonon scattering, the same with one isotope of each element, and the same by relaxation times, which treat every collision as resisting the flow. The rise without four-phonon scattering is more than those collisions' share suggests, partly since it rests on modes with little other scattering, which are sampled coarsely. Tunnelling between modes gives 64% of it, or 0.45 W/(m K), which is left out of the shares of the heat above. Our own correction for the longest sound waves, which phono3py's mesh samples poorly, gives 4% of the conductivity. In grains of 100 nm, whose walls scatter every phonon, it is 0.69 W/(m K), or 99% as much. That includes 0.45 W/(m K) of tunnelling, which was calculated again with the walls' scattering added to the modes' widths. Of the heat in those grains, tunnelling aside, half is carried below 39 cm⁻¹ and nine tenths below 313, and the lowest three branches carry 53%. With tunnelling, the conductivity within such a grain is 0.80 W/(m K) along a, 0.57 along b and 0.66 along c. Tunnelling isn't calculated again for the mean values without four-phonon scattering and with one isotope of each element, but is held at 0.45 W/(m K).", "By the fitted force constants, the lowest optical mode at Γ is 39 cm⁻¹, with 100% of its kinetic energy on F (58% on F3 and 40% on F2); and the lowest mode of the waves that double the cell, at the zone-boundary point q = (1, 0, 0), is 25 cm⁻¹, moving the atoms mostly along c, with 52% of its kinetic energy on W, 26% on Sr and 22% on F. Under 40 cm⁻¹ the fit can be off by tens of cm⁻¹, and can hide a weak instability. A mode can be low because its atoms are heavy, so these shares needn't show which atom is held most loosely.", "At 600 K its phonons are strongly damped. Heat then also shifts their frequencies, which is left out, and can change the value by a third or more.", "A separate calculation of its harmonic spectrum, by frozen waves, found no imaginary mode at its own wavevectors.", "The remaining notes are on the crystal's structure and ground state.", "The lowest calculated mixture of competing phases rests on the fitted energy of W, with which that metal's compounds are usually off by 0.1 eV for each of its atoms, and seldom by over 0.3. Alloys and other metal-rich compounds of W are left out in r²SCAN+U, and one of them might lower the mixture."]}, "run_times": {"this_property": ["Drawing of randomly displaced supercells: 2 s on 4 vCPUs (AMD EPYC).", "r²SCAN+U single point, 94 runs (spin-polarised): from 7 s (70 atoms, 2 k-points) to 52 s (70 atoms, 2×2×2 k-mesh) on 16 vCPUs, summing to 31 min.", "r²SCAN+U single point, 10 runs (42 atoms, 4 k-points, spin-polarised): 41 to 58 s each on 4 vCPUs (Intel Xeon), summing to 8.6 min.", "PBEsol+U single point (14 atoms, 45 k-points, spin-polarised): 15 s on 4 vCPUs (Intel Xeon).", "PBEsol+U single point (14 atoms, 192 k-points, spin-polarised): 28 s on 16 vCPUs (Intel Xeon).", "PBEsol+U relaxation (14 atoms, 45 k-points, spin-polarised, 5 steps): 11 s on 16 vCPUs (Intel Xeon).", "PBEsol+U single point with band energies, 2 runs (14 atoms, 192 k-points, spin-polarised): 17 s (bands at 180 k-points) and 18 s (bands at 29 k-points) on 16 vCPUs (Intel Xeon).", "PBEsol+U DFPT permittivity and Born charges with their ground state (14 atoms, 45 k-points, further k-points of its own for the field's response, spin-polarised): 39 s on 16 vCPUs (Intel Xeon).", "phono3py and FourPhonon, phonon Boltzmann transport with three-phonon scattering and randomly sampled four-phonon processes, after a fit of force constants to given forces (14 atoms, 630 three-phonon q-points): 8.1 min on 16 vCPUs (Intel Xeon).", "Together these used 12 vCPU-hours."]}}